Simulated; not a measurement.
{"formula": "V4O3F9", "space_group": "P1", "property": "surface energy and band edges", "of": {"face": "(0 1 1)", "terminations": ["F, with V at 0.68 Å beneath it as cut", "F, with F at 0.25 Å and V at 0.96 Å beneath it as cut"]}, "method": {"name": "r²SCAN+U (U = 1 eV on V) on a slab", "program": "dft"}, "notes": ["The cut isn't flat, but goes round some atoms.", "The cut breaks 9.0 V–F (1.92 to 2.03 Å) and 2.2 V–O (1.96 Å) bonds per nm², for the two new faces together.", "The slab's two sides differ, so its energy and stress are their means, and any pair of numbers is in the order of the terminations.", "With a U, the d or f electrons at a face may have several states, and no other was sought.", "The slab is bare and stoichiometric. A learned potential (PET-OMat) chose its cut.", "The remaining notes are on the crystal's structure and ground state.", "In our tests on five chlorides and bromides, the gap in r²SCAN with a U was up to 1.5 eV too narrow. We have tested no fluoride, whose gap may be several eV too narrow.", "r²SCAN+U can choose the wrong magnetic order, or give one to a crystal that really has none."], "caution": "Some of these results are doubtful; see the notes after them.", "structure": {"cell": {"a": 5.168, "b": 5.282, "c": 8.854, "alpha": 74.16, "beta": 90.03, "gamma": 61.13}, "sites": [["V", "1a", 0, 0, 0], ["V", "1a", 0.2292, 0.4534, 0.748], ["V", "1a", 0.4824, 0.9823, 0.5044], ["V", "1a", 0.7366, 0.5056, 0.2629], ["O", "1a", 0.1441, 0.2164, 0.9248], ["O", "1a", 0.2711, 0.2501, 0.6298], ["O", "1a", 0.6928, 0.7151, 0.3772], ["F", "1a", 0.1657, 0.2303, 0.3263], ["F", "1a", 0.1883, 0.7216, 0.8801], ["F", "1a", 0.2972, 0.7485, 0.5872], ["F", "1a", 0.3136, 0.7106, 0.1774], ["F", "1a", 0.6481, 0.2365, 0.8367], ["F", "1a", 0.6731, 0.2127, 0.4256], ["F", "1a", 0.7763, 0.2222, 0.1374], ["F", "1a", 0.801, 0.7342, 0.6811], ["F", "1a", 0.8101, 0.7375, 0.079]], "relaxed_in": "r²SCAN+U (U = 1 eV on V)", "starting_structure": "a calculated one from the Materials Project", "slab": {"atoms": 80, "thickness_A": 22.6, "surface_cell": {"a": 5.17, "b": 8.99, "gamma": 73.5}}}, "values": {"mean_surface_energy_J_per_m2": null, "ionisation_energy_eV": null, "electron_affinity_eV": null}, "ground_state": {"method": "r²SCAN+U", "program": "dft", "energy_above_hull_meV_per_atom": 1, "magnetic_order": "ferromagnetic", "kind_of_order_is_decided_in_this_method": false}, "notes_on_the_results": {"notes": ["Those differ slightly, which adds to the error of any difference between the runs, and can by itself fail a check.", "As cut, the slab has an electric field inside, from a polar cut or from charge that passes between its sides, and it wasn't relaxed. Another termination of this face needn't have one. Such a field tilts a slab's levels, and makes its energy depend on its thickness. So its figures are unreliable, and none is given as a value.", "The remaining notes are on the crystal's structure and ground state.", "The magnetic order is undecided, since the lowest states are too close to rank with confidence."], "on_the_method": {"known_error": "None applies, since it gives no value."}}, "run_times": {"this_property": ["The learned potential PET-OMat, first guess at the structure, which DFT may not use (16 atoms): 14 s on 4 vCPUs (Intel Xeon).", "The learned potential PET-OMat, screening and relaxations of candidate slabs, 7 runs (at most 96 atoms): from 2.1 min (1 face) to 16 min (14 faces) on 16 vCPUs, summing to 36 min.", "r²SCAN+U single point, 42 runs (spin-polarised): from 11 s (16 atoms, 48 k-points) to 33 min (80 atoms, 77 k-points, cell with vacuum) on 16 vCPUs, summing to 3.9 h.", "r²SCAN+U single point, 3 runs (spin-polarised, cell with vacuum): from 21 min (80 atoms, 77 k-points) to 54 min (160 atoms, 42 k-points) on 32 vCPUs (AMD EPYC), summing to 1.7 h.", "r²SCAN+U relaxation in a fixed cell, 15 runs (spin-polarised): from 27 s (16 atoms, 72 k-points, 6 steps) to 19 min (80 atoms, 35 k-points, cell with vacuum, 7 steps) on 16 vCPUs (AMD EPYC), summing to 80 min.", "r²SCAN+U single point with band energies, 2 runs (spin-polarised, cell with vacuum): 5.6 min (80 atoms, 24 k-points, bands at 29 k-points) and 12 min (160 atoms, 12 k-points, bands at 17 k-points) on 16 vCPUs (AMD EPYC).", "r²SCAN+U single point with band energies (16 atoms, 32 k-points, bands at 1 k-point, spin-polarised): 15 s on 4 vCPUs (Intel Xeon).", "HSE06 single point with band energies (16 atoms, 32 k-points, bands at 3 k-points, spin-polarised): 81 s on 16 vCPUs (AMD EPYC).", "HSE06 single point, unfinished (96 atoms, 4 k-points, spin-polarised, cell with vacuum): 5.0 h on 32 vCPUs (AMD EPYC).", "r²SCAN+U single point (80 atoms, 12 k-points, spin-polarised, cell with vacuum): 15 min on 16 vCPUs (AMD EPYC).", "HSE06 single point, 2 runs (48 atoms, spin-polarised, cell with vacuum): 2.4 h (8 k-points) and 6.2 h (12 k-points) on 16 vCPUs (AMD EPYC).", "Together these used 456 vCPU-hours.", "These runs were for 11 cuts of its faces together."]}}